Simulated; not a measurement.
{"formula": "Ca3Ni2In7", "space_group": "Cmmm", "property": "electric field gradients and quadrupole couplings", "method": {"name": "r²SCAN", "program": "our DFT code", "known_error": "In our tests on 74 crystals, 83 quadrupole couplings of various elements lay typically 10% from the measured ones, and within 25% four times in five, though small ones can be far off."}, "notes": ["The gradients are for atoms at rest. Vzz is the tensor's principal value of largest size. A coupling is the size of eQVzz/h, for the isotope's tabulated quadrupole moment Q (Stone, IAEA, INDC(NDS)-0833, 2021). A site's number counts its element's sites in the structure's order.", "Spin–orbit coupling is left out, which can move the gradients at and beside In. In our tests it moved some heavy elements' by next to nothing, and Bi's in Bi₂Se₃ by over half.", "The gradient at Ni is less sure than the known error says. In our repeats of gradients over 0.3 × 10²¹ V/m² that passed our other checks, our DFT code's and VASP's sizes differed by over a quarter at 17 of 48 sites of Ni and 12 of 44 of Ir, against 4% of all others."], "caution": "Some of these results are doubtful; see the notes after them.", "structure": {"cell": {"a": 4.662, "b": 26.79, "c": 4.63}, "sites": [["Ca", "2a", 0, 0, 0], ["Ca", "4j", 0, 0.3187, 0.5], ["Ni", "4i", 0, 0.1241, 0], ["In", "2c", 0.5, 0, 0.5], ["In", "4i", 0, 0.2176, 0], ["In", "4i", 0, 0.4129, 0], ["In", "4j", 0, 0.0869, 0.5]], "relaxed_in": "r²SCAN", "starting_structure": "a calculated one from the Alexandria database"}, "values": {"sites": {"Ca1": {"Vzz_1e21_V_per_m2": -1.02, "asymmetry": 0.23, "isotope": "43Ca", "quadrupole_coupling_size_MHz": 1.01, "highest_NQR_line_MHz": 0.214}, "Ca2": {"Vzz_1e21_V_per_m2": 0.41, "asymmetry": 0.34, "isotope": "43Ca", "quadrupole_coupling_size_MHz": 0.405, "highest_NQR_line_MHz": 0.086}, "Ni": {"Vzz_1e21_V_per_m2": -1.84, "asymmetry": 0.01, "isotope": "61Ni", "quadrupole_coupling_size_MHz": 7.2, "highest_NQR_line_MHz": 3.6}, "In1": {"Vzz_1e21_V_per_m2": 8.66, "asymmetry": 0.13, "Vzz_axis": "along b", "isotope": "115In", "quadrupole_coupling_size_MHz": 162, "highest_NQR_line_MHz": 26.9}, "In2": {"Vzz_1e21_V_per_m2": -11.9, "asymmetry": 0.94, "Vzz_axis": "along b (towards a neighbouring Ni)", "isotope": "115In", "quadrupole_coupling_size_MHz": 222, "highest_NQR_line_MHz": 34.2}, "In3": {"Vzz_1e21_V_per_m2": -17.8, "asymmetry": 0.51, "Vzz_axis": "along a", "isotope": "115In", "quadrupole_coupling_size_MHz": 332, "highest_NQR_line_MHz": 54.1}, "In4": {"Vzz_1e21_V_per_m2": -19.0, "asymmetry": 0.46, "Vzz_axis": "along c", "isotope": "115In", "quadrupole_coupling_size_MHz": 354, "highest_NQR_line_MHz": 58.0}}}, "ground_state": {"method": "r²SCAN", "program": "our DFT code", "energy_above_hull_meV_per_atom": 77, "magnetic_order": "none"}, "notes_on_the_results": {"notes": ["By Löwdin's projections, In2's p orbital along the axis of Vzz holds 0.85 electrons, and the two across it 0.77 each on average; In3's p orbital along the axis of Vzz holds 0.82 electrons, and the two across it 0.68 each on average; In4's p orbital along the axis of Vzz holds 0.83 electrons, and the two across it 0.68 each on average. These counts move charge from anions to cations, so they compare only between sites with like neighbours, and to about 0.03 electron. In our tests an imbalance of under 0.2 electron followed the gradient poorly.", "At Ca1, Ca2 and Ni, a coarser mesh of k-points may change the gradient by up to a quarter, or by 0.04 × 10²¹ V/m² where it is small.", "Where the asymmetry is near 1, Vzz's sign and axis say little.", "The remaining notes are on the crystal's structure and ground state.", "The crystal's relaxation began in space group P2/m with 12 atoms in the primitive cell, and ended within 0.03 Å of the higher symmetry of space group Cmmm."]}, "run_times": {"this_property": ["Our DFT code, r²SCAN single point with electric field gradients, 2 runs (12 atoms): 12 s (324 k-points) and 28 s (672 k-points) on 16 vCPUs (AMD EPYC).", "Our DFT code, r²SCAN single point (12 atoms, 324 k-points): 17 s on 16 vCPUs (AMD EPYC).", "Together these used 15 vCPU-minutes."]}}